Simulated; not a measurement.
{"formula": "Ca2Mg(BO3)2", "space_group": "C2/m", "property": "spin–orbit splittings at the band edges", "method": {"name": "r²SCAN with spin–orbit coupling", "program": "dft", "known_error": "In our tests on 11 semiconductors with no atom heavier than tellurium, r²SCAN's split-off energies were typically 5% under the measured ones (in Carrier and Wei, arXiv:cond-mat/0403409), while its gaps are usually too narrow, and its spin splittings have had only one test against measurement (Sakano et al., arXiv:1205.3005)."}, "notes": ["The bands, and so the gap, were made self-consistent with spin–orbit coupling, with no atom moved.", "The crystal has an inversion, which with time reversal keeps every level twofold, so no band's spins are split.", "Coordinates of k are in the reciprocal axes of the conventional cell.", "The remaining notes are on the crystal's structure and ground state.", "The gap in r²SCAN is typically 20 to 30% too narrow, by our tests."], "values": {"r²SCAN_gap_without_the_coupling_eV": 5.06, "r²SCAN_gap_with_the_coupling_eV": 5.06, "valence_top_at": "near k = (0.07, 0, −0.34)", "conduction_bottom_at": "Γ", "valence_spin_splitting_meV": 0, "valence_spin_splitting_coefficient_α_eV_Å": 0, "conduction_spin_splitting_meV": 0, "conduction_spin_splitting_coefficient_α_eV_Å": 0}, "structure": {"cell": {"a": 8.684, "b": 5.056, "c": 5.887, "beta": 118.44}, "sites": [["Ca", "4i", 0.2046, 0, 0.6808], ["Mg", "2a", 0, 0, 0], ["B", "4i", 0.4467, 0, 0.24], ["O", "4i", 0.2696, 0, 0.1384], ["O", "8j", 0.0401, 0.2663, 0.2872]], "relaxed_in": "r²SCAN", "starting_structure": "a calculated one, made by putting other elements into a structure from the Materials Project or the Crystallography Open Database and relaxing it with the learned potential PET-OMat"}, "ground_state": {"method": "r²SCAN", "program": "dft", "energy_above_hull_meV_per_atom": 7, "magnetic_order": "none"}, "notes_on_the_results": {"notes": ["Without the coupling, neither edge is a threefold level that lies clear of the other bands, so no split-off energy is given."]}, "run_times": {"this_property": ["r²SCAN+SOC single point with band energies (11 atoms, 84 k-points, with a search for the band edges over many further k-points): 11 s on 16 vCPUs (AMD EPYC)."]}}